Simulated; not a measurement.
{"formula": "BaPdSi2", "space_group": "Cmcm", "property": "optical response and colour of a metal", "method": {"name": "r²SCAN", "program": "dft", "known_error": "In our tests on 21 metals, its reflectance near 633 nm missed the measured one by 4 percentage points in the median, but by 19 to 28 in copper, TiN and AuAl₂, and in an earlier test by 38 in VN."}, "notes": ["The spectrum is that of independent particles, without local fields or spin–orbit coupling. The free electrons' damping isn't calculated, but taken as 0.1 eV. The transitions between bands are smeared by 0.1 eV, and their lifetimes, which would smooth peaks and dips, are left out.", "A reflectance is a flat surface's at normal incidence, and the colour is that of its mirror reflection in daylight. They and ε are means over polarisations. The film is free-standing and has that mean ε, and the sunlight is AM1.5G. The sphere is far smaller than the wavelength, and a value for a range is a mean over photon energy. The dip is the lowest clear local minimum from 390 to 750 nm, and its place is only rough.", "The lowest plasmon is taken as the first energy at which ε₁ rises through zero with an ε₂ under 2, or under 5 if that zero is sharp. The strongest peak of energy loss can lie far higher. Over 8 eV ε₁ often grazes zero, so the plasmon can be many eV wide, and another zero could have counted. Its energy hasn't been tested against measurement."], "structure": {"cell": {"a": 4.682, "b": 18.111, "c": 4.172}, "sites": [["Ba", "4c", 0, 0.1068, 0.25], ["Pd", "4c", 0, 0.3181, 0.25], ["Si", "4c", 0, 0.4629, 0.25], ["Si", "4c", 0, 0.7505, 0.25]], "relaxed_in": "r²SCAN", "starting_structure": "a guess, made by putting other elements into a known structure and scaling its cell"}, "values": {"unscreened_plasma_energy_of_free_electrons_eV": 4.38, "least_unscreened_plasma_energy_over_polarisations_eV": 2.47, "polarisation_of_plasmon_and_onset": "along c", "lowest_plasmon_eV": 11.94, "interband_onset_eV": null, "reflectance_percent": {"450 nm": 35, "550 nm": 40, "633 nm": 48, "650 nm": 49}, "permittivity_at_633_nm": {"ε1": -1.3, "ε2": 10}, "dip_in_reflectance": {"wavelength_nm": 460, "reflectance_percent": 34}, "interband_ε2": {"0.5 eV": 41, "0.75 eV": 30, "1 eV": 20, "1.25 eV": 14, "1.5 eV": 12, "2 eV": 9.5, "3 eV": 9.4, "5 eV": 7.0}, "plasmonic_quality_−ε1/ε2_at_633_nm": 0.13, "colour_CIELAB": {"L*": 70, "a*": 3, "b*": 7, "C*": 8}, "sunlight_absorbed_by_an_opaque_piece_percent": 46, "daylight_through_a_10_nm_film_percent": 43, "width_of_hyperbolic_range_eV": 0.0, "absorption_of_a_small_sphere_in_water_um2_per_um3": {"400 to 700 nm": 22, "700 to 1350 nm": 8.8}, "mean_interband_ε2_from_800_to_2500_nm": 22}, "ground_state": {"method": "r²SCAN", "program": "dft", "energy_above_hull_meV_per_atom": 106, "magnetic_order": "none"}, "notes_on_the_results": {"notes": ["The free electrons' plasma energy is 4.38 eV (4.5 along a, 2.5 along b and 5.6 along c). The plasmon is given for light polarised along c, where the crystal conducts best. That polarisation's ε₁ first rises through zero at 2.06 eV, but with an ε₂ of 8.7 that is too damped to count as a plasmon. The lowest zero that is sharp, or has little loss, is the plasmon at 11.94 eV.", "For light polarised along c, the ε₂ of the transitions between bands is already over 1 at 0.3 eV, the lowest energy that is looked at, so no onset is given. A clear window, in which it stays under 1 just above the plasmon, is looked for only where the plasmon lies under 5 eV.", "At 633 nm, by axis, ε is −4.8 + 9.2i along a, 3.0 + 13i along b and −2.2 + 7.9i along c. Depending on the polarisation, it reflects 55% along a, 43% along b and 45% along c, a contrast of 12 points.", "The absorption of a small sphere of it in water has no strong, clear peak between 0.5 and 5 eV, but rises to 61 μm² per μm³ by 5 eV. The sphere's plasmon needs ε₁ near −3.5 and a small ε₂.", "From 3.01 eV to 6.59 eV, ε₁ is negative for one polarisation and positive for another, and that is the widest of several such stretches. But to count as hyperbolic it has to be larger in size than ε₂ in both, and no such range is 0.05 eV wide. Within that stretch it comes nearest at 3.44 eV, where ε is 2.8 + 7.8i along a, 3.6 + 10i along b and −2.7 + 9.5i along c.", "The remaining notes are on the crystal's structure and ground state.", "Another structure of this formula, one from OQMD in space group Pmmn, lies 86 meV per atom below the crystal."]}, "run_times": {"this_property": ["r²SCAN single point with independent-particle optics (8 atoms, 324 k-points, 109 bands, k·p interpolation between the k-points): 92 s on 4 vCPUs (Intel Xeon)."]}}